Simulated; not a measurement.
{"step": "CH3C(CH2)C(CH2)CH2* → CH3C(CH)C(CH2)CH2* + H*", "face": "Ru(10-15)", "about": "Part of a network of reactions for the thermal atomic layer deposition of Ru on itself. The slab was cut from the crystal at rev-vdW-DF2's lattice (a = 2.711, c = 4.276 Å), and is 7.2 Å thick, with its lowest 50% of atoms held. It has narrow (0001) terraces, between steps of both close-packed sorts. In rev-vdW-DF2's tests of this slab with Cl, CO and an adatom, a finer k-mesh than the energies' moved an energy of adsorption by up to 0.01 eV (0.6%), a wider cell (where the site was the same) by 0.01 eV (0.6%), and more held layers by 0.13 eV (7.0%), where the percentages are of those energies' mean size.", "method": "Plane-wave PAW DFT in our DFT code. rev-vdW-DF2 made the structures and vibrations, from starts that learned potentials proposed, and r²SCAN+rVV10, optB88-vdW and RPBE are single points on those structures. optB88-vdW is close kin to rev-vdW-DF2, so their agreement shows little, and RPBE has no dispersion, so it binds large fragments too weakly. A star marks what is adsorbed. Each fragment is alone in its cell on a clean face, where a film that grows is crowded and rough. Energies are electronic, with no zero-point energy unless they say so. The slab is Ru80, with its lowest 40 atoms held, in a cell of 1.35 nm² by 25 Å, with a dipole correction. Its k-mesh is 2×2 shifted for structures and 3×3 for energies, which are extrapolated from a Gaussian smearing of 0.2 eV. Each energy had a search for lower electronic states. rev-vdW-DF2's also tested for a magnet, and the other methods have spin only where it found one. Wavenumbers are with the slab held still, so by the reduced mass the stretch of a bond to one of its atoms is too low, by up to about half where that atom is much the lighter. Reactants and products are each at their lowest found, and apart, from runs that aren't among those timed here. Atoms count as bonded within 1.22 times the sum of their covalent radii plus 0.1 Å, and hollows of different stacking aren't told apart.", "search": "The learned potential PET-MAD began 18 scans and 40 guesses with the bonds half made, and refined the lowest, which it also tried at 24 other places. Another learned potential climbed from 32 copies of the lowest tops. DFT tried 3 of the lowest paths, and a lower one may exist. Moves between sites and conformers are taken to be faster than the step. One calculator jumped between all these structures, which is the likely cause of any warning on its trajectory's energy.", "known_errors": ["Against 15 barriers of small molecules on Ru, Rh, Ir and NiAl, derived from measurements (three are those of functionals that match molecular beams, one of them RPBE), the mean absolute error was 0.41 eV (46% of the mean size) in rev-vdW-DF2, 0.50 (55%) in r²SCAN+rVV10, 0.35 (39%) in optB88-vdW and 0.16 (18%) in RPBE. On average rev-vdW-DF2 put the 7 from the gas 0.56 eV (77%) too low, the 5 splittings on the surface 0.29 eV (31%) too low and the 3 recombinations 0.28 eV (22%) too high. In rev-vdW-DF2, 29 differences between them of over 0.2 eV (0.87 on average) were 58% off, and 86% had the right sign. So rev-vdW-DF2 missed our pass mark (0.2 eV and 25%, with differences under 50% off and 85% right in sign). RPBE met it. Trends between faces are barely tested. No measured case had a halogen, a precursor or a large ligand, or was on Mo or a silicide.", "A random 162 steps were searched again on PET-MAD alone, about three times as hard and from another seed. In rev-vdW-DF2 its top was over 0.1 eV lower (about 14% of a typical barrier) in 24, and that much higher in 11. Only 10 of the lower ones were converged saddles that lead to the products, and those were at most 0.5 eV lower.", "As a test of the program alone, VASP made r²SCAN+rVV10 single points on the same structures for 1099 steps of smaller fragments without spin. Its barriers differed from our DFT code's by a mean 0.004 eV (0.6% of their mean size), and by at most 0.03."], "outcome": "The top is a saddle that was converged on DFT's forces, with a negative curvature along its mode. DFT relaxations from its two sides gave the structures before and after it. Those could stop at 0.05 eV/Å, so either may be a shelf and no true minimum.", "top_above_the_reactants_eV": {"rev-vdW-DF2": 0.59, "r²SCAN+rVV10": 0.67, "optB88-vdW": 0.63, "RPBE": 0.72, "range": "0.13 eV, 20% of their mean size (0.08 eV without RPBE)"}, "reaction_energy_eV": {"rev-vdW-DF2": -0.15, "r²SCAN+rVV10": -0.16, "optB88-vdW": -0.08, "RPBE": -0.06, "range": "0.10 eV, 89% of their mean size (0.08 eV without RPBE)", "signs": "agree"}, "rates": {"about": "By transition-state theory, at kT/h over the highest in free energy of the top and the two sides, with no tunnelling, diffusion or count of equivalent paths. Where two fragments meet, a constant is per site, and is to be multiplied by both coverages. The adsorbate's atoms vibrate harmonically on a rigid slab, with imaginary modes and those under 50 cm⁻¹ raised to that, which understates the entropy of what is loosely bound.", "°C": [200, 300, 400], "forward": {"rev-vdW-DF2_zero_point_change_to_the_top_eV": -0.13, "rev-vdW-DF2_prefactor_over_the_top_at_300_°C_per_s": "5.8e+12", "log10_rate_constant_per_s": {"rev-vdW-DF2": [7.7, 8.7, 9.3], "r²SCAN+rVV10": [7.0, 8.0, 8.8], "optB88-vdW": [7.3, 8.3, 9.0], "RPBE": [6.4, 7.6, 8.4], "range": [1.3, 1.1, 0.9], "range_without_RPBE": [0.7, 0.7, 0.5]}}, "backward": {"rev-vdW-DF2_zero_point_change_to_the_top_eV": 0.02, "rev-vdW-DF2_prefactor_over_the_top_at_300_°C_per_s": "7.8e+12", "log10_rate_constant_per_s": {"rev-vdW-DF2": [4.7, 6.1, 7.2], "r²SCAN+rVV10": [3.8, 5.4, 6.5], "optB88-vdW": [5.0, 6.4, 7.4], "RPBE": [4.3, 5.8, 6.9], "range": [1.2, 1.0, 0.9], "range_without_RPBE": [1.2, 1.0, 0.9]}}}, "in_rev-vdW-DF2": {"apart": {"CH3C(CH2)C(CH2)CH2*": "C to 1 Ru (×4); C to 2 Ru", "CH3C(CH)C(CH2)CH2*": "C to 3 Ru; C to 1 Ru (×3)", "H*": "H to 2 Ru"}, "along_the_path": {"before": {"eV_against_the_top_on_the_structures_mesh": -0.42, "parting_C9–H10_Å": 1.14, "bonded": "C to 1 Ru (×3); C to 2 Ru"}, "top": {"eV_against_the_top_on_the_structures_mesh": 0.0, "parting_C9–H10_Å": 1.62, "bonded": "C to 1 Ru (×3); C to 2 Ru; H to 1 Ru"}, "after": {"eV_against_the_top_on_the_structures_mesh": -0.57, "parting_C9–H10_Å": 2.77, "bonded": "C to 1 Ru (×3); C to 2 Ru; H to 2 Ru"}}, "at_the_top": {"bonds_to_the_slab_Å": {"C1–Ru(s)": [2.17], "C5–Ru(s)": [2.19], "C8–Ru(s)": [2.17], "C9–Ru(s)": [2.06, 2.15], "H10–Ru(s)": [1.68]}, "own_bonds_Å": {"C1–C4": 1.44, "C4–C5": 1.46, "C4–C8": 1.48, "C8–C9": 1.44, "C8–C12": 1.51}, "bader_charge_e": -0.61, "bader_charges_e": {"C1": -0.15, "C4": -0.06, "C5": -0.16, "C8": -0.09, "C9": -0.29, "C12": 0.04}, "work_function_eV": {"clean": 4.87, "with_it": 4.4}, "d_band_centre_of_the_bonded_atoms_when_clean_eV": -1.45, "largest_move_of_a_slab_atom_Å": 0.13, "wavenumbers_cm-1": "845i 88 120 129 165 218 303 338 362 380 410 452 474 547 604 625 657 703 726 857 867 919 938 978 987 1008 1065 1165 1236 1302 1319 1357 1410 1417 1433 1436 1757 2919 2980 2982 2983 2990 3021 3061 3075", "structure_Å": "C1 0.00 0.00 1.31; H2 1.06 0.28 1.31; H3 -0.21 -0.94 1.82; C4 -0.92 1.09 1.54; C5 -0.46 2.46 1.40; H6 0.63 2.60 1.47; H7 -1.01 3.23 1.95; C8 -2.29 0.81 2.02; C9 -2.99 -0.38 1.62; H10 -2.24 -1.82 1.68; H11 -3.91 -0.61 2.18; C12 -2.86 1.65 3.15; H13 -2.75 2.73 2.97; H14 -2.34 1.41 4.09; H15 -3.93 1.44 3.28; Ru(s) -0.71 -0.10 -0.73; Ru(s) -1.01 2.61 -0.72; Ru(s) -3.10 1.05 0.02; Ru(s) -2.71 -1.71 0.07"}}, "run_times": ["a search for a fragment's poses with the learned potential PET-MAD (95 atoms): 574 s on 16 vCPUs (AMD EPYC).", "a search for a step's saddles with the learned potential PET-MAD (95 atoms): 877 s on 16 vCPUs (Intel Xeon).", "rev-vdW-DF2 search for a saddle and its ends in our DFT code, with the learned potential PET-MAD choosing the steps, 2 runs (95 atoms): 761 to 1,582 s each on 16 vCPUs (AMD EPYC, Intel Xeon).", "rev-vdW-DF2 relaxation of a slab in our DFT code (80 atoms): 45 s on 16 vCPUs (AMD EPYC).", "rev-vdW-DF2 single point on a slab in our DFT code, with a search for lower electronic states, 3 runs (80 to 95 atoms): 31 to 513 s each on 16 vCPUs (AMD EPYC).", "r²SCAN+rVV10 single point on a slab in our DFT code, with a search for lower electronic states, 2 runs (80 to 95 atoms): 170 to 404 s each on 16 vCPUs (AMD EPYC, Intel Xeon).", "optB88-vdW single point on a slab in our DFT code, with a search for lower electronic states, 2 runs (80 to 95 atoms): 45 to 172 s each on 16 vCPUs (AMD EPYC, Intel Xeon).", "RPBE single point on a slab in our DFT code, with a search for lower electronic states, 2 runs (80 to 95 atoms): 39 to 60 s each on 16 vCPUs (AMD EPYC).", "searches for saddles and their ends with a learned potential, and not DFT (95 atoms): 20 s on one shared H100.", "rev-vdW-DF2 force constants of an adsorbate by finite differences in our DFT code, 3 runs (95 atoms): 660 to 928 s each on 16 vCPUs (AMD EPYC, Intel Xeon)."]}